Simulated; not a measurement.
{"material": "amorphous Si₀.₆B₀.₄O₁.₈ on GaN", "family": "amorphous insulators on GaN and silicon carbide", "design": {"channel": "GaN", "host": "Si", "guest": "B", "share": 0.4, "nitrogen": 0}, "what": "one periodic stack of amorphous Si₀.₆B₀.₄O₁.₈ and GaN(0001), with two interfaces", "formula": "Ga120B18H18N120O90Si27", "method": "Quenched from the melt with the learned potential PET-MAD, and partly relaxed in r²SCAN with the channel's inner planes held. The barriers use this stack's line-up, HSE06 edges for the channel, and dielectric-dependent PBE0 edges for the vibrating glass. The channel is two mirrored halves, whose backs are capped with hydrogen and face each other across a gap.", "check_against_measurements": {"summary": "Barriers for holes were compared with 18 photoemission values from three groups, mostly of simple oxides on GaN. A change of insulator within one group's values was 0.63 eV off, against 1.03 eV for predicting no change, but among the metal oxides alone it was hardly better than predicting no change. Barriers for electrons failed the same check (1.6 eV off, no better than no change), and oxynitrides, the interface's own dipole and the other properties are unchecked.", "properties": {"barrier for holes": {"bar": "missed, with an error in a change of 0.63 eV, where 0.5 was allowed and predicting no change gives 1.03", "least_change_taken_as_resolved": "0.65 eV"}}, "failed": {"barrier for electrons": "an error in a change of 1.63 eV, against a bar of 0.50 and 1.60 for predicting no change"}}, "known_limit": "Against 12 measured cases on GaN and SiC, ten of this method's conduction edges were within about 0.8 eV, as often high as low. MgO's was about 3 eV too low, and that of an oxide of Al and Ti 1.5 eV too high. So a change in the barrier for electrons between insulators was no better than predicting none.", "caveats": ["By our own rule, a cell is partly crystallised if its cations' strongest Bragg peak is over half a perfect crystal's. Glassy ones have 0.15 to 0.4 of it, and some lie between.", "The hybrid's gaps of these glasses can miss those of real films by about 2 eV either way. Silica's is 9.9 eV against a measured 8.9 (Afanas'ev and Stesmans, 2000), and MgO's barriers on GaN are 2.3 eV for holes and 0.1 for electrons, against a measured 1.2 and 2.8 (Supardan and colleagues, 2019)."], "against_photoemission": "This very pair wasn't compared. In the check's SiO₂ on GaN, the barrier for holes is within 0.1 eV of the median of 2 series of measurements (whose values span 1.2 eV). This design may miss by another amount.", "quench_ps": 13.8, "partly_crystallised": false, "strongest_bragg_peak_of_the_cations": 0.231, "barriers_ev": {"electrons": 4.311, "holes": 2.929}, "r2scan_gap_at_one_k_point_ev": 2.129, "largest_force_left_ev_angstrom": 0.04, "structure_from_learned_potential": {"lattice_angstrom": [[9.567, 5.524, 0.0], [-9.567, 5.524, 0.0], [0.0, 0.0, 48.813]], "sites_fractional": [["Ga", 0.0021, 0.504, 0.5756], ["Ga", 0.166, 0.8263, 0.5709], ["Ga", 0.9985, 0.9912, 0.577], ["Ga", 0.1553, 0.3204, 0.5722], ["Ga", 0.3263, 0.6594, 0.5731], ["Ga", 0.3274, 0.1602, 0.5737], ["Ga", 0.4937, 0.4928, 0.577], ["Ga", 0.6556, 0.8205, 0.5783], ["Ga", 0.499, 0.9985, 0.573], ["Ga", 0.6754, 0.3459, 0.5785], ["Ga", 0.8433, 0.6854, 0.5741], ["Ga", 0.8474, 0.1646, 0.5738], ["N", 0.1654, 0.6591, 0.5592], ["N", 0.336, 0.9972, 0.5608], ["N", 0.1625, 0.1594, 0.5604], ["N", 0.327, 0.4896, 0.5612], ["N", 0.4983, 0.8325, 0.5621], ["N", 0.5003, 0.3284, 0.5639], ["N", 0.664, 0.661, 0.5629], ["N", 0.8251, 0.9859, 0.5636], ["N", 0.6728, 0.1693, 0.5661], ["N", 0.8369, 0.5106, 0.5625], ["N", 0.0072, 0.839, 0.5583], ["N", 0.998, 0.3359, 0.56], ["Ga", 0.1661, 0.6646, 0.5205], ["Ga", 0.3333, 0.9996, 0.5208], ["Ga", 0.1655, 0.1649, 0.5211], ["Ga", 0.3327, 0.4983, 0.5216], ["Ga", 0.5005, 0.8329, 0.5218], ["Ga", 0.5006, 0.3336, 0.5228], ["Ga", 0.6663, 0.6658, 0.5225], ["Ga", 0.8321, 0.9964, 0.5226], ["Ga", 0.6682, 0.1683, 0.5225], ["Ga", 0.8346, 0.5023, 0.5224], ["Ga", 0.0002, 0.8343, 0.52], ["Ga", 0.0004, 0.3348, 0.5208], ["N", 0.0, 0.5, 0.5085], ["N", 0.1667, 0.8333, 0.5085], ["N", 0.0, 0.0, 0.5085], ["N", 0.1667, 0.3333, 0.5085], ["N", 0.3333, 0.6667, 0.5085], ["N", 0.3333, 0.1667, 0.5085], ["N", 0.5, 0.5, 0.5085], ["N", 0.6667, 0.8333, 0.5085], ["N", 0.5, 0.0, 0.5085], ["N", 0.6667, 0.3333, 0.5085], ["N", 0.8333, 0.6667, 0.5085], ["N", 0.8333, 0.1667, 0.5085], ["Ga", 0.0, 0.5, 0.4684], ["Ga", 0.1667, 0.8333, 0.4684], ["Ga", 0.0, 0.0, 0.4684], ["Ga", 0.1667, 0.3333, 0.4684], ["Ga", 0.3333, 0.6667, 0.4684], ["Ga", 0.3333, 0.1667, 0.4684], ["Ga", 0.5, 0.5, 0.4684], ["Ga", 0.6667, 0.8333, 0.4684], ["Ga", 0.5, 0.0, 0.4684], ["Ga", 0.6667, 0.3333, 0.4684], ["Ga", 0.8333, 0.6667, 0.4684], ["Ga", 0.8333, 0.1667, 0.4684], ["N", 0.1667, 0.6667, 0.4553], ["N", 0.3333, 1.0, 0.4553], ["N", 0.1667, 0.1667, 0.4553], ["N", 0.3333, 0.5, 0.4553], ["N", 0.5, 0.8333, 0.4553], ["N", 0.5, 0.3333, 0.4553], ["N", 0.6667, 0.6667, 0.4553], ["N", 0.8333, 1.0, 0.4553], ["N", 0.6667, 0.1667, 0.4553], ["N", 0.8333, 0.5, 0.4553], ["N", 0.0, 0.8333, 0.4553], ["N", 1.0, 0.3333, 0.4553], ["Ga", 0.1667, 0.6667, 0.4152], ["Ga", 0.3333, 1.0, 0.4152], ["Ga", 0.1667, 0.1667, 0.4152], ["Ga", 0.3333, 0.5, 0.4152], ["Ga", 0.5, 0.8333, 0.4152], ["Ga", 0.5, 0.3333, 0.4152], ["Ga", 0.6667, 0.6667, 0.4152], ["Ga", 0.8333, 1.0, 0.4152], ["Ga", 0.6667, 0.1667, 0.4152], ["Ga", 0.8333, 0.5, 0.4152], ["Ga", 0.0, 0.8333, 0.4152], ["Ga", 1.0, 0.3333, 0.4152], ["N", 0.0, 0.5, 0.4021], ["N", 0.1667, 0.8333, 0.4021], ["N", 0.0, 0.0, 0.4021], ["N", 0.1667, 0.3333, 0.4021], ["N", 0.3333, 0.6667, 0.4021], ["N", 0.3333, 0.1667, 0.4021], ["N", 0.5, 0.5, 0.4021], ["N", 0.6667, 0.8333, 0.4021], ["N", 0.5, 0.0, 0.4021], ["N", 0.6667, 0.3333, 0.4021], ["N", 0.8333, 0.6667, 0.4021], ["N", 0.8333, 0.1667, 0.4021], ["Ga", 0.0, 0.5, 0.362], ["Ga", 0.1667, 0.8333, 0.362], ["Ga", 0.0, 0.0, 0.362], ["Ga", 0.1667, 0.3333, 0.362], ["Ga", 0.3333, 0.6667, 0.362], ["Ga", 0.3333, 0.1667, 0.362], ["Ga", 0.5, 0.5, 0.362], ["Ga", 0.6667, 0.8333, 0.362], ["Ga", 0.5, 0.0, 0.362], ["Ga", 0.6667, 0.3333, 0.362], ["Ga", 0.8333, 0.6667, 0.362], ["Ga", 0.8333, 0.1667, 0.362], ["N", 0.1667, 0.6667, 0.3489], ["N", 0.3333, 1.0, 0.3489], ["N", 0.1667, 0.1667, 0.3489], ["N", 0.3333, 0.5, 0.3489], ["N", 0.5, 0.8333, 0.3489], ["N", 0.5, 0.3333, 0.3489], ["N", 0.6667, 0.6667, 0.3489], ["N", 0.8333, 1.0, 0.3489], ["N", 0.6667, 0.1667, 0.3489], ["N", 0.8333, 0.5, 0.3489], ["N", 0.0, 0.8333, 0.3489], ["N", 1.0, 0.3333, 0.3489], ["H", 0.3333, 1.0, 0.328], ["H", 0.1667, 0.1667, 0.328], ["H", 0.3333, 0.5, 0.328], ["H", 0.5, 0.8333, 0.328], ["H", 0.6667, 0.6667, 0.328], ["H", 0.6667, 0.1667, 0.328], ["H", 0.8333, 0.5, 0.328], ["H", 0.0, 0.8333, 0.328], ["H", 1.0, 0.3333, 0.328], ["Ga", 0.0024, 0.4988, 0.9968], ["Ga", 0.1672, 0.8344, 0.0066], ["Ga", 0.0082, 0.0009, 0.9987], ["Ga", 0.1669, 0.3289, 0.9973], ["Ga", 0.3373, 0.6699, 0.0056], ["Ga", 0.3488, 0.174, 0.0005], ["Ga", 0.4971, 0.4978, 0.0001], ["Ga", 0.6634, 0.8285, 0.9999], ["Ga", 0.4956, 0.9946, 0.003], ["Ga", 0.6503, 0.3158, 0.0006], ["Ga", 0.8321, 0.6667, 0.9975], ["Ga", 0.8333, 0.1669, 0.9996], ["N", 0.1673, 0.6667, 0.0137], ["N", 0.3299, 0.0005, 0.0155], ["N", 0.1767, 0.1698, 0.0128], ["N", 0.3288, 0.4991, 0.0127], ["N", 0.5015, 0.833, 0.0157], ["N", 0.5041, 0.3396, 0.0157], ["N", 0.6655, 0.6629, 0.0127], ["N", 0.8354, 0.9973, 0.0112], ["N", 0.665, 0.1612, 0.0144], ["N", 0.8286, 0.4931, 0.0091], ["N", 0.9985, 0.8304, 0.0135], ["N", 0.0012, 0.3346, 0.0121], ["Ga", 0.1656, 0.6652, 0.0543], ["Ga", 0.3336, 0.0017, 0.0548], ["Ga", 0.1685, 0.1676, 0.0525], ["Ga", 0.3323, 0.4977, 0.0533], ["Ga", 0.5014, 0.8341, 0.0548], ["Ga", 0.5006, 0.334, 0.0543], ["Ga", 0.6664, 0.6656, 0.0527], ["Ga", 0.8338, 0.9999, 0.0522], ["Ga", 0.6675, 0.1669, 0.0538], ["Ga", 0.8326, 0.4992, 0.0515], ["Ga", 0.998, 0.8334, 0.0536], ["Ga", 0.0006, 0.3338, 0.0522], ["N", 0.0, 0.5, 0.0663], ["N", 0.1667, 0.8333, 0.0663], ["N", 0.0, 0.0, 0.0663], ["N", 0.1667, 0.3333, 0.0663], ["N", 0.3333, 0.6667, 0.0663], ["N", 0.3333, 0.1667, 0.0663], ["N", 0.5, 0.5, 0.0663], ["N", 0.6667, 0.8333, 0.0663], ["N", 0.5, 0.0, 0.0663], ["N", 0.6667, 0.3333, 0.0663], ["N", 0.8333, 0.6667, 0.0663], ["N", 0.8333, 0.1667, 0.0663], ["Ga", 0.0, 0.5, 0.1064], ["Ga", 0.1667, 0.8333, 0.1064], ["Ga", 0.0, 0.0, 0.1064], ["Ga", 0.1667, 0.3333, 0.1064], ["Ga", 0.3333, 0.6667, 0.1064], ["Ga", 0.3333, 0.1667, 0.1064], ["Ga", 0.5, 0.5, 0.1064], ["Ga", 0.6667, 0.8333, 0.1064], ["Ga", 0.5, 0.0, 0.1064], ["Ga", 0.6667, 0.3333, 0.1064], ["Ga", 0.8333, 0.6667, 0.1064], ["Ga", 0.8333, 0.1667, 0.1064], ["N", 0.1667, 0.6667, 0.1195], ["N", 0.3333, 1.0, 0.1195], ["N", 0.1667, 0.1667, 0.1195], ["N", 0.3333, 0.5, 0.1195], ["N", 0.5, 0.8333, 0.1195], ["N", 0.5, 0.3333, 0.1195], ["N", 0.6667, 0.6667, 0.1195], ["N", 0.8333, 1.0, 0.1195], ["N", 0.6667, 0.1667, 0.1195], ["N", 0.8333, 0.5, 0.1195], ["N", 0.0, 0.8333, 0.1195], ["N", 1.0, 0.3333, 0.1195], ["Ga", 0.1667, 0.6667, 0.1596], ["Ga", 0.3333, 1.0, 0.1596], ["Ga", 0.1667, 0.1667, 0.1596], ["Ga", 0.3333, 0.5, 0.1596], ["Ga", 0.5, 0.8333, 0.1596], ["Ga", 0.5, 0.3333, 0.1596], ["Ga", 0.6667, 0.6667, 0.1596], ["Ga", 0.8333, 1.0, 0.1596], ["Ga", 0.6667, 0.1667, 0.1596], ["Ga", 0.8333, 0.5, 0.1596], ["Ga", 0.0, 0.8333, 0.1596], ["Ga", 1.0, 0.3333, 0.1596], ["N", 0.0, 0.5, 0.1727], ["N", 0.1667, 0.8333, 0.1727], ["N", 0.0, 0.0, 0.1727], ["N", 0.1667, 0.3333, 0.1727], ["N", 0.3333, 0.6667, 0.1727], ["N", 0.3333, 0.1667, 0.1727], ["N", 0.5, 0.5, 0.1727], ["N", 0.6667, 0.8333, 0.1727], ["N", 0.5, 0.0, 0.1727], ["N", 0.6667, 0.3333, 0.1727], ["N", 0.8333, 0.6667, 0.1727], ["N", 0.8333, 0.1667, 0.1727], ["Ga", 0.0, 0.5, 0.2128], ["Ga", 0.1667, 0.8333, 0.2128], ["Ga", 0.0, 0.0, 0.2128], ["Ga", 0.1667, 0.3333, 0.2128], ["Ga", 0.3333, 0.6667, 0.2128], ["Ga", 0.3333, 0.1667, 0.2128], ["Ga", 0.5, 0.5, 0.2128], ["Ga", 0.6667, 0.8333, 0.2128], ["Ga", 0.5, 0.0, 0.2128], ["Ga", 0.6667, 0.3333, 0.2128], ["Ga", 0.8333, 0.6667, 0.2128], ["Ga", 0.8333, 0.1667, 0.2128], ["N", 0.1667, 0.6667, 0.2259], ["N", 0.3333, 1.0, 0.2259], ["N", 0.1667, 0.1667, 0.2259], ["N", 0.3333, 0.5, 0.2259], ["N", 0.5, 0.8333, 0.2259], ["N", 0.5, 0.3333, 0.2259], ["N", 0.6667, 0.6667, 0.2259], ["N", 0.8333, 1.0, 0.2259], ["N", 0.6667, 0.1667, 0.2259], ["N", 0.8333, 0.5, 0.2259], ["N", 0.0, 0.8333, 0.2259], ["N", 1.0, 0.3333, 0.2259], ["H", 0.3333, 1.0, 0.2468], ["H", 0.1667, 0.1667, 0.2468], ["H", 0.3333, 0.5, 0.2468], ["H", 0.5, 0.8333, 0.2468], ["H", 0.6667, 0.6667, 0.2468], ["H", 0.6667, 0.1667, 0.2468], ["H", 0.8333, 0.5, 0.2468], ["H", 0.0, 0.8333, 0.2468], ["H", 1.0, 0.3333, 0.2468], ["O", 0.4187, 0.6901, 0.7958], ["O", 0.9434, 0.1743, 0.7398], ["O", 0.2826, 0.2031, 0.8078], ["O", 0.8787, 0.689, 0.9094], ["B", 0.7402, 0.7737, 0.8402], ["B", 0.9471, 0.1942, 0.817], ["B", 0.3631, 0.6029, 0.9212], ["O", 0.1256, 0.9409, 0.8239], ["Si", 0.7634, 0.2721, 0.6837], ["Si", 0.4035, 0.8411, 0.6958], ["Si", 0.4883, 0.0643, 0.7744], ["O", 0.4133, 0.6325, 0.656], ["Si", 0.021, 0.7833, 0.6256], ["Si", 0.0006, 0.8074, 0.839], ["B", 0.2711, 0.487, 0.7276], ["O", 0.489, 0.1862, 0.9732], ["O", 0.7409, 0.2765, 0.8349], ["Si", 0.0686, 0.1511, 0.9439], ["O", 0.9144, 0.1113, 0.7943], ["O", 0.1687, 0.4729, 0.6661], ["Si", 0.5501, 0.8422, 0.7892], ["O", 0.9134, 0.631, 0.639], ["O", 0.3507, 0.913, 0.7178], ["B", 0.2885, 0.5964, 0.6689], ["B", 0.4597, 0.4856, 0.696], ["Si", 0.5417, 0.2279, 0.9122], ["O", 0.4675, 0.0811, 0.9287], ["O", 0.348, 0.0118, 0.7924], ["O", 0.4598, 0.3071, 0.921], ["O", 0.9005, 0.3937, 0.7905], ["Si", 0.4547, 0.2293, 0.6826], ["O", 0.7052, 0.4508, 0.8017], ["O", 0.0481, 0.333, 0.8151], ["B", 0.7944, 0.0914, 0.9428], ["O", 0.9536, 0.4303, 0.9161], ["O", 0.8796, 0.0643, 0.6388], ["Si", 0.7817, 0.6911, 0.9341], ["O", 0.9132, 0.1028, 0.9321], ["O", 0.8377, 0.3792, 0.6588], ["O", 0.2681, 0.1146, 0.8802], ["Si", 0.8547, 0.4651, 0.6305], ["B", 0.1071, 0.3322, 0.666], ["O", 0.9327, 0.6809, 0.8167], ["O", 0.1193, 0.7031, 0.915], ["Si", 0.0879, 0.5594, 0.9301], ["B", 0.9977, 0.1705, 0.6278], ["O", 0.165, 0.1679, 0.9173], ["Si", 0.7803, 0.6189, 0.802], ["O", 0.3852, 0.1575, 0.6538], ["O", 0.6682, 0.9904, 0.9325], ["O", 0.7079, 0.3177, 0.9181], ["O", 0.4685, 0.3802, 0.6839], ["O", 0.7936, 0.1727, 0.9638], ["B", 0.4624, 0.0689, 0.956], ["O", 0.6089, 0.2496, 0.6883], ["O", 0.3223, 0.42, 0.7928], ["O", 0.8794, 0.1431, 0.8409], ["O", 0.249, 0.0922, 0.6072], ["O", 0.1299, 0.4336, 0.7285], ["Si", 0.4526, 0.6342, 0.6231], ["Si", 0.6428, 0.7803, 0.701], ["B", 0.3855, 0.0489, 0.7231], ["O", 0.1082, 0.2693, 0.6419], ["Si", 0.4849, 0.444, 0.937], ["O", 0.2814, 0.6861, 0.6875], ["O", 0.4415, 0.9346, 0.668], ["O", 0.964, 0.4467, 0.6112], ["O", 0.7927, 0.6817, 0.7712], ["O", 0.5093, 0.9322, 0.7692], ["O", 0.7184, 0.8693, 0.6734], ["O", 0.5315, 0.8296, 0.7091], ["O", 0.0061, 0.1771, 0.5996], ["O", 0.9446, 0.9526, 0.7606], ["B", 0.6284, 0.9178, 0.8441], ["O", 0.4211, 0.4124, 0.9677], ["O", 0.4503, 0.7449, 0.9209], ["Si", 0.3062, 0.5487, 0.781], ["O", 0.8655, 0.3268, 0.7105], ["O", 0.6769, 0.8335, 0.7755], ["O", 0.8636, 0.7366, 0.9631], ["O", 0.1392, 0.9089, 0.6456], ["O", 0.1587, 0.2149, 0.7689], ["B", 0.4896, 0.9668, 0.6418], ["O", 0.514, 0.1903, 0.8802], ["Si", 0.2901, 0.032, 0.6332], ["O", 0.5942, 0.928, 0.8177], ["Si", 0.74, 0.0056, 0.6569], ["O", 0.1188, 0.7568, 0.6051], ["O", 0.0618, 0.5634, 0.9625], ["O", 0.1094, 0.9347, 0.9095], ["Si", 0.0407, 0.7739, 0.8998], ["O", 0.6389, 0.019, 0.8618], ["O", 0.3498, 0.5687, 0.7487], ["B", 0.2536, 0.2788, 0.7899], ["O", 0.747, 0.1195, 0.6783], ["O", 0.5791, 0.7702, 0.9668], ["O", 0.4518, 0.493, 0.6133], ["O", 0.5739, 0.6144, 0.6964], ["O", 0.8784, 0.8423, 0.8476], ["O", 0.4581, 0.1168, 0.7457], ["Si", 0.7433, 0.3273, 0.8037], ["O", 0.3504, 0.1217, 0.7055], ["B", 0.3866, 0.1324, 0.8678], ["Si", 0.9929, 0.2969, 0.7168], ["O", 0.4309, 0.9469, 0.9681], ["O", 0.9226, 0.8295, 0.6072], ["O", 0.1232, 0.2931, 0.9615], ["O", 0.6183, 0.9902, 0.6348], ["Si", 0.9916, 0.1148, 0.7654], ["O", 0.3279, 0.6514, 0.6097], ["O", 0.6278, 0.1949, 0.7867], ["O", 0.653, 0.5357, 0.9402], ["O", 0.7042, 0.3966, 0.6147], ["O", 0.4081, 0.9844, 0.6221], ["Si", 0.7659, 0.1765, 0.8558], ["O", 0.3861, 0.0964, 0.8414], ["O", 0.6899, 0.6664, 0.8215], ["O", 0.4201, 0.5186, 0.9188], ["O", 0.0622, 0.0283, 0.9633], ["O", 0.7515, 0.8082, 0.7257], ["O", 0.1496, 0.5252, 0.7855], ["Si", 0.7897, 0.8154, 0.7578], ["O", 0.6544, 0.8148, 0.852], ["O", 0.0367, 0.2517, 0.6881], ["O", 0.3317, 0.4536, 0.7068], ["O", 0.0523, 0.7659, 0.8666], ["O", 0.7181, 0.786, 0.923], ["O", 0.8241, 0.2589, 0.884], ["B", 0.0321, 0.4192, 0.7969], ["Si", 0.2811, 0.0609, 0.8161], ["B", 0.182, 0.0728, 0.9026], ["O", 0.2233, 0.543, 0.9245], ["Si", 0.6041, 0.824, 0.9351], ["B", 0.8281, 0.3365, 0.9059], ["O", 0.6043, 0.7651, 0.6139]]}, "structure_after_r2scan": {"lattice_angstrom": [[9.567, 5.524, 0.0], [-9.567, 5.524, 0.0], [0.0, 0.0, 48.813]], "sites_fractional": [["Ga", 0.0001, 0.5034, 0.5754], ["Ga", 0.1637, 0.8264, 0.5721], ["Ga", 0.0006, 0.9996, 0.5755], ["Ga", 0.1562, 0.3236, 0.5722], ["Ga", 0.3257, 0.6609, 0.5731], ["Ga", 0.3247, 0.1589, 0.5739], ["Ga", 0.4933, 0.4942, 0.5773], ["Ga", 0.6551, 0.8203, 0.5781], ["Ga", 0.4995, 0.9989, 0.5723], ["Ga", 0.6742, 0.3464, 0.578], ["Ga", 0.841, 0.6843, 0.5754], ["Ga", 0.8465, 0.1655, 0.5738], ["N", 0.1643, 0.6604, 0.5593], ["N", 0.3345, 0.9965, 0.5611], ["N", 0.1641, 0.1642, 0.5598], ["N", 0.3272, 0.4916, 0.5612], ["N", 0.4981, 0.8327, 0.5618], ["N", 0.4977, 0.328, 0.5641], ["N", 0.6627, 0.6607, 0.5628], ["N", 0.8237, 0.9868, 0.563], ["N", 0.6726, 0.1702, 0.5657], ["N", 0.8362, 0.5113, 0.5622], ["N", 0.0061, 0.8417, 0.5592], ["N", 0.9981, 0.3358, 0.56], ["Ga", 0.1659, 0.6649, 0.5207], ["Ga", 0.3328, 0.9993, 0.5211], ["Ga", 0.1659, 0.166, 0.5207], ["Ga", 0.3328, 0.4985, 0.5217], ["Ga", 0.5005, 0.8328, 0.5217], ["Ga", 0.5, 0.3336, 0.523], ["Ga", 0.6664, 0.6657, 0.5227], ["Ga", 0.8316, 0.9965, 0.5224], ["Ga", 0.6683, 0.1686, 0.5224], ["Ga", 0.8346, 0.5028, 0.5225], ["Ga", 0.0002, 0.8343, 0.5207], ["Ga", 0.0005, 0.335, 0.5208], ["N", 0.0, 0.5, 0.5085], ["N", 0.1667, 0.8333, 0.5085], ["N", 0.0, 0.0, 0.5085], ["N", 0.1667, 0.3333, 0.5085], ["N", 0.3333, 0.6667, 0.5085], ["N", 0.3333, 0.1667, 0.5085], ["N", 0.5, 0.5, 0.5085], ["N", 0.6667, 0.8333, 0.5085], ["N", 0.5, 0.0, 0.5085], ["N", 0.6667, 0.3333, 0.5085], ["N", 0.8333, 0.6667, 0.5085], ["N", 0.8333, 0.1667, 0.5085], ["Ga", 0.0, 0.5, 0.4684], ["Ga", 0.1667, 0.8333, 0.4684], ["Ga", 0.0, 0.0, 0.4684], ["Ga", 0.1667, 0.3333, 0.4684], ["Ga", 0.3333, 0.6667, 0.4684], ["Ga", 0.3333, 0.1667, 0.4684], ["Ga", 0.5, 0.5, 0.4684], ["Ga", 0.6667, 0.8333, 0.4684], ["Ga", 0.5, 0.0, 0.4684], ["Ga", 0.6667, 0.3333, 0.4684], ["Ga", 0.8333, 0.6667, 0.4684], ["Ga", 0.8333, 0.1667, 0.4684], ["N", 0.1667, 0.6667, 0.4553], ["N", 0.3333, 1.0, 0.4553], ["N", 0.1667, 0.1667, 0.4553], ["N", 0.3333, 0.5, 0.4553], ["N", 0.5, 0.8333, 0.4553], ["N", 0.5, 0.3333, 0.4553], ["N", 0.6667, 0.6667, 0.4553], ["N", 0.8333, 1.0, 0.4553], ["N", 0.6667, 0.1667, 0.4553], ["N", 0.8333, 0.5, 0.4553], ["N", 0.0, 0.8333, 0.4553], ["N", 1.0, 0.3333, 0.4553], ["Ga", 0.1667, 0.6667, 0.4152], ["Ga", 0.3333, 1.0, 0.4152], ["Ga", 0.1667, 0.1667, 0.4152], ["Ga", 0.3333, 0.5, 0.4152], ["Ga", 0.5, 0.8333, 0.4152], ["Ga", 0.5, 0.3333, 0.4152], ["Ga", 0.6667, 0.6667, 0.4152], ["Ga", 0.8333, 1.0, 0.4152], ["Ga", 0.6667, 0.1667, 0.4152], ["Ga", 0.8333, 0.5, 0.4152], ["Ga", 0.0, 0.8333, 0.4152], ["Ga", 1.0, 0.3333, 0.4152], ["N", 0.0, 0.5, 0.4021], ["N", 0.1667, 0.8333, 0.4021], ["N", 0.0, 0.0, 0.4021], ["N", 0.1667, 0.3333, 0.4021], ["N", 0.3333, 0.6667, 0.4021], ["N", 0.3333, 0.1667, 0.4021], ["N", 0.5, 0.5, 0.4021], ["N", 0.6667, 0.8333, 0.4021], ["N", 0.5, 0.0, 0.4021], ["N", 0.6667, 0.3333, 0.4021], ["N", 0.8333, 0.6667, 0.4021], ["N", 0.8333, 0.1667, 0.4021], ["Ga", 0.0, 0.5, 0.362], ["Ga", 0.1667, 0.8333, 0.362], ["Ga", 0.0, 0.0, 0.362], ["Ga", 0.1667, 0.3333, 0.362], ["Ga", 0.3333, 0.6667, 0.362], ["Ga", 0.3333, 0.1667, 0.362], ["Ga", 0.5, 0.5, 0.362], ["Ga", 0.6667, 0.8333, 0.362], ["Ga", 0.5, 0.0, 0.362], ["Ga", 0.6667, 0.3333, 0.362], ["Ga", 0.8333, 0.6667, 0.362], ["Ga", 0.8333, 0.1667, 0.362], ["N", 0.1667, 0.6667, 0.3489], ["N", 0.3333, 1.0, 0.3489], ["N", 0.1667, 0.1667, 0.3489], ["N", 0.3333, 0.5, 0.3489], ["N", 0.5, 0.8333, 0.3489], ["N", 0.5, 0.3333, 0.3489], ["N", 0.6667, 0.6667, 0.3489], ["N", 0.8333, 1.0, 0.3489], ["N", 0.6667, 0.1667, 0.3489], ["N", 0.8333, 0.5, 0.3489], ["N", 0.0, 0.8333, 0.3489], ["N", 1.0, 0.3333, 0.3489], ["H", 0.3333, 1.0, 0.328], ["H", 0.1667, 0.1667, 0.328], ["H", 0.3333, 0.5, 0.328], ["H", 0.5, 0.8333, 0.328], ["H", 0.6667, 0.6667, 0.328], ["H", 0.6667, 0.1667, 0.328], ["H", 0.8333, 0.5, 0.328], ["H", 0.0, 0.8333, 0.328], ["H", 1.0, 0.3333, 0.328], ["Ga", 0.002, 0.5018, 0.997], ["Ga", 0.168, 0.8356, 0.0057], ["Ga", 0.0094, 0.0034, 0.9981], ["Ga", 0.168, 0.3317, 0.9978], ["Ga", 0.338, 0.6709, 0.0057], ["Ga", 0.3502, 0.1773, 0.0002], ["Ga", 0.4979, 0.4988, 0.0006], ["Ga", 0.6656, 0.832, 0.9994], ["Ga", 0.4983, 0.9971, 0.002], ["Ga", 0.6519, 0.3194, 0.0003], ["Ga", 0.8338, 0.6713, 0.9975], ["Ga", 0.8349, 0.1701, 0.9995], ["N", 0.1684, 0.6683, 0.0137], ["N", 0.3322, 0.0024, 0.0145], ["N", 0.1776, 0.1717, 0.0128], ["N", 0.3302, 0.5009, 0.0131], ["N", 0.5024, 0.8351, 0.0152], ["N", 0.5047, 0.3407, 0.016], ["N", 0.6661, 0.6657, 0.0126], ["N", 0.8374, 0.0005, 0.0112], ["N", 0.6665, 0.1639, 0.0141], ["N", 0.829, 0.4968, 0.0093], ["N", 0.001, 0.8341, 0.0135], ["N", 0.0025, 0.338, 0.0122], ["Ga", 0.1657, 0.6655, 0.0542], ["Ga", 0.3339, 0.0019, 0.0541], ["Ga", 0.1686, 0.1677, 0.0524], ["Ga", 0.3323, 0.4979, 0.0534], ["Ga", 0.5016, 0.8346, 0.0545], ["Ga", 0.5006, 0.334, 0.0544], ["Ga", 0.6665, 0.6662, 0.0525], ["Ga", 0.8341, 0.0003, 0.052], ["Ga", 0.6675, 0.1671, 0.0535], ["Ga", 0.8321, 0.4994, 0.0514], ["Ga", 0.9985, 0.8339, 0.0534], ["Ga", 0.0006, 0.3342, 0.0522], ["N", 0.0, 0.5, 0.0663], ["N", 0.1667, 0.8333, 0.0663], ["N", 0.0, 0.0, 0.0663], ["N", 0.1667, 0.3333, 0.0663], ["N", 0.3333, 0.6667, 0.0663], ["N", 0.3333, 0.1667, 0.0663], ["N", 0.5, 0.5, 0.0663], ["N", 0.6667, 0.8333, 0.0663], ["N", 0.5, 0.0, 0.0663], ["N", 0.6667, 0.3333, 0.0663], ["N", 0.8333, 0.6667, 0.0663], ["N", 0.8333, 0.1667, 0.0663], ["Ga", 0.0, 0.5, 0.1064], ["Ga", 0.1667, 0.8333, 0.1064], ["Ga", 0.0, 0.0, 0.1064], ["Ga", 0.1667, 0.3333, 0.1064], ["Ga", 0.3333, 0.6667, 0.1064], ["Ga", 0.3333, 0.1667, 0.1064], ["Ga", 0.5, 0.5, 0.1064], ["Ga", 0.6667, 0.8333, 0.1064], ["Ga", 0.5, 0.0, 0.1064], ["Ga", 0.6667, 0.3333, 0.1064], ["Ga", 0.8333, 0.6667, 0.1064], ["Ga", 0.8333, 0.1667, 0.1064], ["N", 0.1667, 0.6667, 0.1195], ["N", 0.3333, 1.0, 0.1195], ["N", 0.1667, 0.1667, 0.1195], ["N", 0.3333, 0.5, 0.1195], ["N", 0.5, 0.8333, 0.1195], ["N", 0.5, 0.3333, 0.1195], ["N", 0.6667, 0.6667, 0.1195], ["N", 0.8333, 1.0, 0.1195], ["N", 0.6667, 0.1667, 0.1195], ["N", 0.8333, 0.5, 0.1195], ["N", 0.0, 0.8333, 0.1195], ["N", 1.0, 0.3333, 0.1195], ["Ga", 0.1667, 0.6667, 0.1596], ["Ga", 0.3333, 1.0, 0.1596], ["Ga", 0.1667, 0.1667, 0.1596], ["Ga", 0.3333, 0.5, 0.1596], ["Ga", 0.5, 0.8333, 0.1596], ["Ga", 0.5, 0.3333, 0.1596], ["Ga", 0.6667, 0.6667, 0.1596], ["Ga", 0.8333, 1.0, 0.1596], ["Ga", 0.6667, 0.1667, 0.1596], ["Ga", 0.8333, 0.5, 0.1596], ["Ga", 0.0, 0.8333, 0.1596], ["Ga", 1.0, 0.3333, 0.1596], ["N", 0.0, 0.5, 0.1727], ["N", 0.1667, 0.8333, 0.1727], ["N", 0.0, 0.0, 0.1727], ["N", 0.1667, 0.3333, 0.1727], ["N", 0.3333, 0.6667, 0.1727], ["N", 0.3333, 0.1667, 0.1727], ["N", 0.5, 0.5, 0.1727], ["N", 0.6667, 0.8333, 0.1727], ["N", 0.5, 0.0, 0.1727], ["N", 0.6667, 0.3333, 0.1727], ["N", 0.8333, 0.6667, 0.1727], ["N", 0.8333, 0.1667, 0.1727], ["Ga", 0.0, 0.5, 0.2128], ["Ga", 0.1667, 0.8333, 0.2128], ["Ga", 0.0, 0.0, 0.2128], ["Ga", 0.1667, 0.3333, 0.2128], ["Ga", 0.3333, 0.6667, 0.2128], ["Ga", 0.3333, 0.1667, 0.2128], ["Ga", 0.5, 0.5, 0.2128], ["Ga", 0.6667, 0.8333, 0.2128], ["Ga", 0.5, 0.0, 0.2128], ["Ga", 0.6667, 0.3333, 0.2128], ["Ga", 0.8333, 0.6667, 0.2128], ["Ga", 0.8333, 0.1667, 0.2128], ["N", 0.1667, 0.6667, 0.2259], ["N", 0.3333, 1.0, 0.2259], ["N", 0.1667, 0.1667, 0.2259], ["N", 0.3333, 0.5, 0.2259], ["N", 0.5, 0.8333, 0.2259], ["N", 0.5, 0.3333, 0.2259], ["N", 0.6667, 0.6667, 0.2259], ["N", 0.8333, 1.0, 0.2259], ["N", 0.6667, 0.1667, 0.2259], ["N", 0.8333, 0.5, 0.2259], ["N", 0.0, 0.8333, 0.2259], ["N", 1.0, 0.3333, 0.2259], ["H", 0.3333, 1.0, 0.2468], ["H", 0.1667, 0.1667, 0.2468], ["H", 0.3333, 0.5, 0.2468], ["H", 0.5, 0.8333, 0.2468], ["H", 0.6667, 0.6667, 0.2468], ["H", 0.6667, 0.1667, 0.2468], ["H", 0.8333, 0.5, 0.2468], ["H", 0.0, 0.8333, 0.2468], ["H", 1.0, 0.3333, 0.2468], ["O", 0.4142, 0.7104, 0.7942], ["O", 0.9271, 0.1842, 0.7387], ["O", 0.2486, 0.2144, 0.808], ["O", 0.8852, 0.6987, 0.911], ["B", 0.7521, 0.8047, 0.8424], ["B", 0.9413, 0.2163, 0.8156], ["B", 0.3723, 0.6236, 0.9229], ["O", 0.1386, 0.9585, 0.827], ["Si", 0.7444, 0.2641, 0.683], ["Si", 0.391, 0.8403, 0.6969], ["Si", 0.4851, 0.0914, 0.7737], ["O", 0.4102, 0.6373, 0.656], ["Si", 0.01, 0.7682, 0.6266], ["Si", 0.007, 0.8256, 0.8405], ["B", 0.2545, 0.4935, 0.7272], ["O", 0.4987, 0.2003, 0.9726], ["O", 0.7408, 0.2971, 0.8331], ["Si", 0.0787, 0.1659, 0.9437], ["O", 0.9083, 0.132, 0.7932], ["O", 0.1651, 0.4758, 0.6638], ["Si", 0.5479, 0.8632, 0.7893], ["O", 0.915, 0.6171, 0.6414], ["O", 0.3382, 0.9113, 0.7191], ["B", 0.2837, 0.5983, 0.6686], ["B", 0.4435, 0.4842, 0.6974], ["Si", 0.559, 0.2541, 0.9112], ["O", 0.4905, 0.1072, 0.9275], ["O", 0.3461, 0.0501, 0.7913], ["O", 0.4739, 0.3297, 0.92], ["O", 0.8945, 0.424, 0.7888], ["Si", 0.4362, 0.228, 0.6818], ["O", 0.7005, 0.4781, 0.8035], ["O", 0.0362, 0.356, 0.8133], ["B", 0.8075, 0.1075, 0.9417], ["O", 0.9725, 0.4509, 0.9145], ["O", 0.8615, 0.0652, 0.6385], ["Si", 0.7881, 0.707, 0.9348], ["O", 0.927, 0.1226, 0.9306], ["O", 0.8239, 0.357, 0.6567], ["O", 0.2808, 0.1255, 0.8811], ["Si", 0.8485, 0.4552, 0.6303], ["B", 0.096, 0.335, 0.6653], ["O", 0.9348, 0.705, 0.8171], ["O", 0.1298, 0.7244, 0.9163], ["Si", 0.0945, 0.5792, 0.9313], ["B", 0.9847, 0.1658, 0.6281], ["O", 0.1812, 0.1853, 0.918], ["Si", 0.781, 0.6466, 0.8033], ["O", 0.3612, 0.1615, 0.6529], ["O", 0.6823, 0.0088, 0.9308], ["O", 0.7253, 0.347, 0.9172], ["O", 0.4534, 0.3796, 0.6851], ["O", 0.8051, 0.1838, 0.9636], ["B", 0.4801, 0.0884, 0.9548], ["O", 0.591, 0.2465, 0.6855], ["O", 0.3102, 0.4394, 0.7927], ["O", 0.8781, 0.1632, 0.8399], ["O", 0.2296, 0.08, 0.606], ["O", 0.1138, 0.4443, 0.7275], ["Si", 0.4505, 0.6373, 0.6233], ["Si", 0.6311, 0.7806, 0.7016], ["B", 0.3737, 0.0489, 0.7224], ["O", 0.0952, 0.2645, 0.642], ["Si", 0.4904, 0.4588, 0.9375], ["O", 0.2739, 0.6837, 0.688], ["O", 0.4244, 0.9338, 0.6692], ["O", 0.9549, 0.4356, 0.6103], ["O", 0.7899, 0.7038, 0.7722], ["O", 0.5065, 0.9587, 0.7712], ["O", 0.7034, 0.864, 0.6731], ["O", 0.5225, 0.8335, 0.7097], ["O", 0.9997, 0.169, 0.5998], ["O", 0.94, 0.9714, 0.7599], ["B", 0.6339, 0.9415, 0.8451], ["O", 0.4246, 0.4172, 0.9679], ["O", 0.4628, 0.7637, 0.9194], ["Si", 0.298, 0.5693, 0.7801], ["O", 0.8467, 0.3313, 0.7095], ["O", 0.6713, 0.856, 0.7737], ["O", 0.8668, 0.7551, 0.9642], ["O", 0.1232, 0.9018, 0.6456], ["O", 0.1493, 0.2408, 0.767], ["B", 0.472, 0.9645, 0.6431], ["O", 0.5297, 0.2198, 0.879], ["Si", 0.2715, 0.0283, 0.6334], ["O", 0.5959, 0.9393, 0.8185], ["Si", 0.7234, 0.0015, 0.6573], ["O", 0.1108, 0.7482, 0.6056], ["O", 0.0485, 0.5753, 0.9629], ["O", 0.1094, 0.9492, 0.909], ["Si", 0.0455, 0.7877, 0.9005], ["O", 0.6389, 0.0459, 0.8613], ["O", 0.3352, 0.5802, 0.7476], ["B", 0.2367, 0.2985, 0.7893], ["O", 0.7278, 0.1102, 0.6799], ["O", 0.5891, 0.7889, 0.9656], ["O", 0.4496, 0.4957, 0.6134], ["O", 0.5576, 0.6135, 0.6984], ["O", 0.8897, 0.8655, 0.85], ["O", 0.4536, 0.1281, 0.7435], ["Si", 0.7391, 0.3548, 0.8027], ["O", 0.3333, 0.1137, 0.7038], ["B", 0.401, 0.1647, 0.867], ["Si", 0.9774, 0.3067, 0.7159], ["O", 0.4485, 0.9647, 0.9661], ["O", 0.9024, 0.7996, 0.6084], ["O", 0.1319, 0.3063, 0.9617], ["O", 0.6001, 0.986, 0.6357], ["Si", 0.9827, 0.1327, 0.7643], ["O", 0.3252, 0.653, 0.6096], ["O", 0.6239, 0.2277, 0.7846], ["O", 0.6575, 0.5542, 0.9419], ["O", 0.7011, 0.3995, 0.6139], ["O", 0.3917, 0.9837, 0.6236], ["Si", 0.7676, 0.2009, 0.8546], ["O", 0.3992, 0.1506, 0.8395], ["O", 0.6977, 0.7025, 0.8226], ["O", 0.4228, 0.5337, 0.9203], ["O", 0.0669, 0.0405, 0.963], ["O", 0.7455, 0.8149, 0.7254], ["O", 0.1436, 0.5511, 0.7845], ["Si", 0.7852, 0.8337, 0.7575], ["O", 0.6717, 0.8502, 0.8551], ["O", 0.0222, 0.2603, 0.6876], ["O", 0.314, 0.4521, 0.7074], ["O", 0.0522, 0.7723, 0.8675], ["O", 0.7288, 0.8026, 0.9223], ["O", 0.8343, 0.289, 0.8818], ["B", 0.0241, 0.4452, 0.7954], ["Si", 0.2797, 0.0916, 0.8163], ["B", 0.192, 0.0875, 0.9028], ["O", 0.2364, 0.5713, 0.9298], ["Si", 0.6154, 0.8427, 0.9339], ["B", 0.8436, 0.3635, 0.9045], ["O", 0.6016, 0.768, 0.6137]]}, "definitions": "The barrier for holes is the channel's valence edge less the insulator's, and that for electrons is the insulator's conduction edge less the channel's. By our own rule, the glass's valence edge passes over one filled level for every 20 anions, which in oxides usually puts it 0.2 to 0.7 eV under the highest, and with nitrogen can put it further. Its conduction edge passes over up to as many empty levels that are spread over fewer than ten atoms.", "run_times": ["r²SCAN and HSE06 on the channel's crystal (4 atoms): 11 s on 16 vCPUs (Intel Xeon).", "melt, quench and vibrations of the glass with PET-MAD, 6 runs (126 atoms): 2,717 to 3,313 s each on 4 vCPUs (AMD EPYC).", "r²SCAN relaxation of the glass in the DFT code, 6 runs (126 atoms): 132 to 753 s each on 16 vCPUs (AMD EPYC, Intel Xeon).", "levels of the glass in the DFT code, once with HSE06 and twice with dielectric-dependent PBE0, 6 runs (126 atoms): 256 to 640 s each on 16 vCPUs (AMD EPYC, Intel Xeon).", "melt and quench of the insulator on the channel with PET-MAD, 10 runs (303 atoms): 799 to 2,002 s each on 16 vCPUs (AMD EPYC, Intel Xeon).", "r²SCAN relaxation of the stack in the DFT code, 10 runs (393 atoms): 283 to 807 s each on 16 vCPUs (AMD EPYC)."]}